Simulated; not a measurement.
{"formula": "Ba7H12Br2", "space_group": "P-6", "property": "orbital make-up of the electronic states", "method": {"name": "r²SCAN, with Löwdin's projections of the states", "program": "our DFT code", "known_error": "In our tests on 61 crystals, our DFT code and VASP agreed within 0.05 eV on a centre and 1 point on a share nine times in ten, but another choice of orbitals often changes a share by 10 to 60% of itself, and typically moves a centre by 0.1 eV, or by 0.3 for an early metal's d and 0.7 for a metal's p."}, "notes": ["Our DFT code projects the states on free atoms' orbitals, made orthogonal by Löwdin's method, and our own script averages over energy, so counts and shares are approximate.", "A shell's centre is the mean energy of the middle 80% of its filled states, over all its element's atoms, and its marks are the means around their 10% and 90% points. Its count includes its share of the bonds, so a formally empty shell has one too.", "Energies are from the valence-band top, and states are counted down to −12 eV, or −17 for Ba 5p and Br 4p. A shell may have gaps between its marks, so its centre is a mean and needn't be a level. Weight in a distant band can pull a mark far out, and the centre too.", "The shares of the highest filled and the lowest empty state are means over any states that are degenerate with them. Those within 0.3 eV can differ, since a flatter band nearby can outweigh that state.", "The rest of the states lies in shells that aren't named, such as most elements' outer s, or in no orbital, as between the atoms. Most metals' empty p shells aren't projected on, so their neighbours' counts and shares take in part of that weight.", "The empty d shell of Ba is projected on for the shares, and not for the counts.", "The d shell of Ba is wide enough to take in part of the neighbours' states, so its weight in the filled states can be too high.", "These states are calculated without spin–orbit coupling, which would split Ba 5p and Br 4p.", "The remaining notes are on the crystal's structure and ground state.", "The gap in r²SCAN is typically 20 to 30% too narrow, by our tests."], "values": {"filled_shells": {"Ba 5p": {"electrons_per_atom": 6.0, "centre_eV": -11.49, "lower_mark_eV": -11.9, "upper_mark_eV": -11.3}, "H 1s": {"electrons_per_atom": 1.7, "centre_eV": -0.78, "lower_mark_eV": -2.3, "upper_mark_eV": -0.3}, "Br 4p": {"electrons_per_atom": 5.8, "centre_eV": -2.67, "lower_mark_eV": -3.0, "upper_mark_eV": -1.9}}, "shares_within_0.3_eV_of_the_valence_band_top_percent": {"H 1s": 69, "Ba 5d": 20, "Br 4p": 3, "the rest": 8}, "shares_within_0.3_eV_of_the_conduction_band_bottom_percent": {"Ba 5d": 88, "H 1s": 2, "Br 4p": 1, "the rest": 9}, "shares_of_the_highest_filled_state_percent": {"H 1s": 70, "Ba 5d": 14, "Br 4p": 7, "the rest": 9}, "shares_of_the_lowest_empty_state_percent": {"Ba 5d": 92, "H 1s": 2, "the rest": 6}}, "structure": {"cell": {"a": 10.719, "c": 4.301}, "sites": [["Ba", "1a", 0, 0, 0], ["Ba", "3j", 0.4082, 0.1022, 0], ["Ba", "3k", 0.1117, 0.7161, 0.5], ["H", "3j", 0.1234, 0.2756, 0], ["H", "3j", 0.425, 0.363, 0], ["H", "3k", 0.0514, 0.4399, 0.5], ["H", "3k", 0.2138, 0.1047, 0.5], ["Br", "1c", "1/3", "2/3", 0], ["Br", "1f", "2/3", "1/3", 0.5]], "relaxed_in": "r²SCAN", "starting_structure": "a calculated one from the Alexandria database"}, "ground_state": {"method": "r²SCAN", "program": "our DFT code", "energy_above_hull_meV_per_atom": 0, "magnetic_order": "none"}, "notes_on_the_results": {"notes": ["The highest energy at which Ba 5p holds most of the states is −11.18 eV, and the next band begins 8.00 eV above that."]}, "run_times": {"this_property": ["Our DFT code, r²SCAN single point with density of states, 2 runs (21 atoms, 54 k-points, 468-point k-mesh for the density of states): 27 to 62 s each on 16 vCPUs.", "Of these, the runs added for the analysis of the shells (methods run: r²SCAN) used 17 vCPU-minutes.", "Of these, the runs added for the analysis of the band edges (methods run: r²SCAN) used 7.2 vCPU-minutes.", "A calculation may also rest on runs that weren't added for it."]}}